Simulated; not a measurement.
{"formula": "VPd8In2", "space_group": "C2/m", "property": "magnetic ground state among collinear orders", "method": {"name": "r²SCAN", "program": "dft", "known_error": "On metals of V to Ni other than oxides and halides in our tests, it told rightly whether a magnet has a net moment or is an antiferromagnet in 82 of 96, made strong magnets' net moments 14% too large on average, and gave moments to 13 of 22 that have no magnetic order. Its competing phases and elements may have used any of our builds. Put on one zero, their energies agreed within 0.13 meV per atom in nine of ten, but about one magnetic run in fifty ended in another state."}, "notes": ["The moments are spins alone, and a site's is that within a sphere whose radius is about 0.4 of its atom's shortest bond.", "A label such as Pd1 counts that element's sites, in the structure's order.", "Plain r²SCAN's moments in the antiferromagnetic metals that we tested were about right where the measured ones are large, but 1 to 2 μB too high where those are about 2 μB or less. Plain r²SCAN also gives moments, small or large, to many metals that have no magnetic order."], "caution": "Some of these results are doubtful; see the notes after them.", "structure": {"cell": {"a": 14.112, "b": 4.059, "c": 6.317, "beta": 107.39}, "sites": [["V", "2a", 0, 0, 0], ["Pd", "4i", 0.0933, 0, 0.4458], ["Pd", "4i", 0.1748, 0, 0.9124], ["Pd", "4i", 0.3631, 0, 0.8207], ["Pd", "4i", 0.4613, 0, 0.2706], ["In", "4i", 0.2809, 0, 0.3449]], "relaxed_in": "r²SCAN", "starting_structure": "a calculated one from the Alexandria database"}, "values": {"magnetic_order": "antiferromagnetic", "kind_of_order_is_decided_in_this_method": true, "net_moment_μB_per_formula_unit": 0.0, "site_moments_μB": {"V": [1.86, -1.86], "Pd1": [0.04, -0.04]}, "list_of_orders": [{"order": "the ground state's order (spins opposed in all of the V–V pairs at 4.07 Å, all at 6.31 Å and half at 7.33 Å)", "energy_meV_per_magnetic_atom": -71}, {"order": "spins opposed in all of the V–V pairs at 4.07 Å, none at 6.31 Å and half at 7.33 Å", "energy_meV_per_magnetic_atom": -44}, {"order": "spins opposed in none of the V–V pairs at 4.07 Å, all at 6.31 Å and none at 7.33 Å", "energy_meV_per_magnetic_atom": -11.3}, {"order": "parallel spins", "energy_meV_per_magnetic_atom": 0}]}, "ground_state": {"method": "r²SCAN", "program": "dft", "energy_above_hull_meV_per_atom": 67}, "notes_on_the_results": {"notes": ["By their coarse meshes of k-points, the list's energies can be several meV off.", "Spins are opposed in all of the V–V pairs at 4.06 Å. The spins form alternating (1 1 −1) layers, 3.4 Å apart.", "This is the lowest state found from seven collinear starts. The list's distances and energies, per V, are from rougher runs with fewer k-points, on the structure relaxed from parallel spins. With the two compared states relaxed and with the full k-points, this state lies 71 meV per V below parallel spins. The list leaves out further states, from +8.0 up."]}}